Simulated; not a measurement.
{"material": "amorphous P₀.₆Hf₀.₄O₂.₃ on 4H-SiC", "family": "amorphous insulators on GaN and silicon carbide", "design": {"channel": "4H-SiC", "host": "P", "guest": "Hf", "share": 0.4, "nitrogen": 0}, "what": "one periodic stack of amorphous P₀.₆Hf₀.₄O₂.₃ and 4H-SiC(0001), with two interfaces", "formula": "Hf12C120H24O81P18Si120", "method": "Quenched from the melt with the learned potential PET-MAD, and partly relaxed in r²SCAN with the channel's inner planes held. The barriers use this stack's line-up, HSE06 edges for the channel, and dielectric-dependent PBE0 edges for the vibrating glass. The channel is two mirrored halves, whose backs are capped with hydrogen and face each other across a gap.", "check_against_measurements": {"summary": "Barriers for holes were compared with 18 photoemission values from three groups, mostly of simple oxides on GaN. A change of insulator within one group's values was 0.63 eV off, against 1.03 eV for predicting no change, but among the metal oxides alone it was hardly better than predicting no change. Barriers for electrons failed the same check (1.6 eV off, no better than no change), and oxynitrides, the interface's own dipole and the other properties are unchecked.", "properties": {"barrier for holes": {"bar": "missed, with an error in a change of 0.63 eV, where 0.5 was allowed and predicting no change gives 1.03", "least_change_taken_as_resolved": "0.65 eV"}}, "failed": {"barrier for electrons": "an error in a change of 1.63 eV, against a bar of 0.50 and 1.60 for predicting no change"}}, "known_limit": "Against 12 measured cases on GaN and SiC, ten of this method's conduction edges were within about 0.8 eV, as often high as low. MgO's was about 3 eV too low, and that of an oxide of Al and Ti 1.5 eV too high. So a change in the barrier for electrons between insulators was no better than predicting none.", "caveats": ["By our own rule, a cell is partly crystallised if its cations' strongest Bragg peak is over half a perfect crystal's. Glassy ones have 0.15 to 0.4 of it, and some lie between.", "The hybrid's gaps of these glasses can miss those of real films by about 2 eV either way. Silica's is 9.9 eV against a measured 8.9 (Afanas'ev and Stesmans, 2000), and MgO's barriers on GaN are 2.3 eV for holes and 0.1 for electrons, against a measured 1.2 and 2.8 (Supardan and colleagues, 2019)."], "quench_ps": 13.8, "partly_crystallised": false, "strongest_bragg_peak_of_the_cations": 0.298, "barriers_ev": {"electrons": 3.497, "holes": 1.87}, "r2scan_gap_at_one_k_point_ev": 0.019, "largest_force_left_ev_angstrom": 0.047, "structure_from_learned_potential": {"lattice_angstrom": [[9.228, 5.328, 0.0], [-9.228, 5.328, 0.0], [0.0, 0.0, 47.784]], "sites_fractional": [["Si", 0.002, 0.5058, 0.574], ["Si", 0.1654, 0.8398, 0.5751], ["Si", 0.9983, 0.0002, 0.574], ["Si", 0.1718, 0.3351, 0.5715], ["Si", 0.3326, 0.6754, 0.5722], ["Si", 0.3339, 0.1663, 0.5711], ["Si", 0.5008, 0.4959, 0.5717], ["Si", 0.6521, 0.8207, 0.575], ["Si", 0.5054, 0.0074, 0.5766], ["Si", 0.6725, 0.3406, 0.5738], ["Si", 0.8396, 0.6698, 0.5739], ["Si", 0.8367, 0.1724, 0.5746], ["C", 0.1665, 0.6722, 0.5604], ["C", 0.3364, 0.0015, 0.561], ["C", 0.1659, 0.1664, 0.5592], ["C", 0.3368, 0.5059, 0.56], ["C", 0.5006, 0.8387, 0.5602], ["C", 0.5017, 0.3322, 0.559], ["C", 0.6677, 0.6646, 0.561], ["C", 0.8263, 0.9966, 0.5629], ["C", 0.6707, 0.1718, 0.5612], ["C", 0.8365, 0.5038, 0.5593], ["C", 0.0001, 0.8367, 0.5597], ["C", 0.0046, 0.3369, 0.5607], ["Si", 0.1661, 0.668, 0.5211], ["Si", 0.334, 0.9997, 0.5214], ["Si", 0.166, 0.1659, 0.5203], ["Si", 0.3339, 0.5013, 0.5205], ["Si", 0.5006, 0.8351, 0.521], ["Si", 0.5008, 0.333, 0.5202], ["Si", 0.6672, 0.6665, 0.5211], ["Si", 0.8311, 0.9988, 0.522], ["Si", 0.6672, 0.1673, 0.5216], ["Si", 0.834, 0.5008, 0.5208], ["Si", 0.0002, 0.8337, 0.521], ["Si", 0.0004, 0.3339, 0.521], ["C", 0.1667, 0.5, 0.5077], ["C", 0.3333, 0.8333, 0.5077], ["C", 0.1667, 1.0, 0.5077], ["C", 0.3333, 0.3333, 0.5077], ["C", 0.5, 0.6667, 0.5077], ["C", 0.5, 0.1667, 0.5077], ["C", 0.6667, 0.5, 0.5077], ["C", 0.8333, 0.8333, 0.5077], ["C", 0.6667, 1.0, 0.5077], ["C", 0.8333, 0.3333, 0.5077], ["C", 0.0, 0.6667, 0.5077], ["C", 0.0, 0.1667, 0.5077], ["Si", 0.1667, 0.5, 0.4681], ["Si", 0.3333, 0.8333, 0.4681], ["Si", 0.1667, 1.0, 0.4681], ["Si", 0.3333, 0.3333, 0.4681], ["Si", 0.5, 0.6667, 0.4681], ["Si", 0.5, 0.1667, 0.4681], ["Si", 0.6667, 0.5, 0.4681], ["Si", 0.8333, 0.8333, 0.4681], ["Si", 0.6667, 1.0, 0.4681], ["Si", 0.8333, 0.3333, 0.4681], ["Si", 0.0, 0.6667, 0.4681], ["Si", 0.0, 0.1667, 0.4681], ["C", 0.1667, 0.6667, 0.4549], ["C", 0.3333, 0.0, 0.4549], ["C", 0.1667, 0.1667, 0.4549], ["C", 0.3333, 0.5, 0.4549], ["C", 0.5, 0.8333, 0.4549], ["C", 0.5, 0.3333, 0.4549], ["C", 0.6667, 0.6667, 0.4549], ["C", 0.8333, 0.0, 0.4549], ["C", 0.6667, 0.1667, 0.4549], ["C", 0.8333, 0.5, 0.4549], ["C", 0.0, 0.8333, 0.4549], ["C", 0.0, 0.3333, 0.4549], ["Si", 0.1667, 0.6667, 0.4154], ["Si", 0.3333, 0.0, 0.4154], ["Si", 0.1667, 0.1667, 0.4154], ["Si", 0.3333, 0.5, 0.4154], ["Si", 0.5, 0.8333, 0.4154], ["Si", 0.5, 0.3333, 0.4154], ["Si", 0.6667, 0.6667, 0.4154], ["Si", 0.8333, 0.0, 0.4154], ["Si", 0.6667, 0.1667, 0.4154], ["Si", 0.8333, 0.5, 0.4154], ["Si", 0.0, 0.8333, 0.4154], ["Si", 0.0, 0.3333, 0.4154], ["C", 1.0, 0.5, 0.4024], ["C", 0.1667, 0.8333, 0.4024], ["C", 0.0, 0.0, 0.4024], ["C", 0.1667, 0.3333, 0.4024], ["C", 0.3333, 0.6667, 0.4024], ["C", 0.3333, 0.1667, 0.4024], ["C", 0.5, 0.5, 0.4024], ["C", 0.6667, 0.8333, 0.4024], ["C", 0.5, 1.0, 0.4024], ["C", 0.6667, 0.3333, 0.4024], ["C", 0.8333, 0.6667, 0.4024], ["C", 0.8333, 0.1667, 0.4024], ["Si", 1.0, 0.5, 0.3627], ["Si", 0.1667, 0.8333, 0.3627], ["Si", 0.0, 0.0, 0.3627], ["Si", 0.1667, 0.3333, 0.3627], ["Si", 0.3333, 0.6667, 0.3627], ["Si", 0.3333, 0.1667, 0.3627], ["Si", 0.5, 0.5, 0.3627], ["Si", 0.6667, 0.8333, 0.3627], ["Si", 0.5, 1.0, 0.3627], ["Si", 0.6667, 0.3333, 0.3627], ["Si", 0.8333, 0.6667, 0.3627], ["Si", 0.8333, 0.1667, 0.3627], ["C", 0.1667, 0.6667, 0.3495], ["C", 0.3333, 0.0, 0.3495], ["C", 0.1667, 0.1667, 0.3495], ["C", 0.3333, 0.5, 0.3495], ["C", 0.5, 0.8333, 0.3495], ["C", 0.5, 0.3333, 0.3495], ["C", 0.6667, 0.6667, 0.3495], ["C", 0.8333, 0.0, 0.3495], ["C", 0.6667, 0.1667, 0.3495], ["C", 0.8333, 0.5, 0.3495], ["C", 0.0, 0.8333, 0.3495], ["C", 0.0, 0.3333, 0.3495], ["H", 0.1667, 0.6667, 0.3271], ["H", 0.3333, 0.0, 0.3271], ["H", 0.1667, 0.1667, 0.3271], ["H", 0.3333, 0.5, 0.3271], ["H", 0.5, 0.8333, 0.3271], ["H", 0.5, 0.3333, 0.3271], ["H", 0.6667, 0.6667, 0.3271], ["H", 0.8333, 0.0, 0.3271], ["H", 0.6667, 0.1667, 0.3271], ["H", 0.8333, 0.5, 0.3271], ["H", 0.0, 0.8333, 0.3271], ["H", 0.0, 0.3333, 0.3271], ["Si", 0.9994, 0.4974, 0.9994], ["Si", 0.1625, 0.8347, 0.9979], ["Si", 0.998, 0.9989, 0.9996], ["Si", 0.1616, 0.335, 0.9991], ["Si", 0.3381, 0.6697, 0.0005], ["Si", 0.3349, 0.1675, 0.9974], ["Si", 0.5, 0.5011, 0.0017], ["Si", 0.664, 0.8309, 0.001], ["Si", 0.4973, 0.0044, 0.9981], ["Si", 0.6672, 0.3346, 0.9999], ["Si", 0.8347, 0.6672, 0.0013], ["Si", 0.8267, 0.1637, 0.0002], ["C", 0.1677, 0.6671, 0.0114], ["C", 0.3296, 0.9997, 0.0125], ["C", 0.1665, 0.1693, 0.0113], ["C", 0.3307, 0.4995, 0.0134], ["C", 0.5003, 0.8371, 0.0132], ["C", 0.4992, 0.3345, 0.0131], ["C", 0.6661, 0.6665, 0.0144], ["C", 0.8306, 0.9985, 0.0129], ["C", 0.6643, 0.1668, 0.0137], ["C", 0.8355, 0.4999, 0.0133], ["C", 0.9999, 0.8349, 0.0142], ["C", 0.9961, 0.3309, 0.0133], ["Si", 0.167, 0.6672, 0.0519], ["Si", 0.3325, 0.0, 0.0518], ["Si", 0.1671, 0.1672, 0.0517], ["Si", 0.3324, 0.4995, 0.0528], ["Si", 0.5, 0.8346, 0.0526], ["Si", 0.4996, 0.333, 0.0524], ["Si", 0.6668, 0.6667, 0.0532], ["Si", 0.8326, 0.9995, 0.0525], ["Si", 0.666, 0.1665, 0.0525], ["Si", 0.834, 0.4997, 0.0525], ["Si", 0.0007, 0.8341, 0.0527], ["Si", 0.999, 0.3328, 0.0526], ["C", 0.1667, 0.5, 0.0658], ["C", 0.3333, 0.8333, 0.0658], ["C", 0.1667, 1.0, 0.0658], ["C", 0.3333, 0.3333, 0.0658], ["C", 0.5, 0.6667, 0.0658], ["C", 0.5, 0.1667, 0.0658], ["C", 0.6667, 0.5, 0.0658], ["C", 0.8333, 0.8333, 0.0658], ["C", 0.6667, 1.0, 0.0658], ["C", 0.8333, 0.3333, 0.0658], ["C", 0.0, 0.6667, 0.0658], ["C", 0.0, 0.1667, 0.0658], ["Si", 0.1667, 0.5, 0.1054], ["Si", 0.3333, 0.8333, 0.1054], ["Si", 0.1667, 1.0, 0.1054], ["Si", 0.3333, 0.3333, 0.1054], ["Si", 0.5, 0.6667, 0.1054], ["Si", 0.5, 0.1667, 0.1054], ["Si", 0.6667, 0.5, 0.1054], ["Si", 0.8333, 0.8333, 0.1054], ["Si", 0.6667, 1.0, 0.1054], ["Si", 0.8333, 0.3333, 0.1054], ["Si", 0.0, 0.6667, 0.1054], ["Si", 0.0, 0.1667, 0.1054], ["C", 0.1667, 0.6667, 0.1186], ["C", 0.3333, 0.0, 0.1186], ["C", 0.1667, 0.1667, 0.1186], ["C", 0.3333, 0.5, 0.1186], ["C", 0.5, 0.8333, 0.1186], ["C", 0.5, 0.3333, 0.1186], ["C", 0.6667, 0.6667, 0.1186], ["C", 0.8333, 0.0, 0.1186], ["C", 0.6667, 0.1667, 0.1186], ["C", 0.8333, 0.5, 0.1186], ["C", 0.0, 0.8333, 0.1186], ["C", 0.0, 0.3333, 0.1186], ["Si", 0.1667, 0.6667, 0.1581], ["Si", 0.3333, 0.0, 0.1581], ["Si", 0.1667, 0.1667, 0.1581], ["Si", 0.3333, 0.5, 0.1581], ["Si", 0.5, 0.8333, 0.1581], ["Si", 0.5, 0.3333, 0.1581], ["Si", 0.6667, 0.6667, 0.1581], ["Si", 0.8333, 0.0, 0.1581], ["Si", 0.6667, 0.1667, 0.1581], ["Si", 0.8333, 0.5, 0.1581], ["Si", 0.0, 0.8333, 0.1581], ["Si", 0.0, 0.3333, 0.1581], ["C", 1.0, 0.5, 0.1711], ["C", 0.1667, 0.8333, 0.1711], ["C", 0.0, 0.0, 0.1711], ["C", 0.1667, 0.3333, 0.1711], ["C", 0.3333, 0.6667, 0.1711], ["C", 0.3333, 0.1667, 0.1711], ["C", 0.5, 0.5, 0.1711], ["C", 0.6667, 0.8333, 0.1711], ["C", 0.5, 1.0, 0.1711], ["C", 0.6667, 0.3333, 0.1711], ["C", 0.8333, 0.6667, 0.1711], ["C", 0.8333, 0.1667, 0.1711], ["Si", 1.0, 0.5, 0.2108], ["Si", 0.1667, 0.8333, 0.2108], ["Si", 0.0, 0.0, 0.2108], ["Si", 0.1667, 0.3333, 0.2108], ["Si", 0.3333, 0.6667, 0.2108], ["Si", 0.3333, 0.1667, 0.2108], ["Si", 0.5, 0.5, 0.2108], ["Si", 0.6667, 0.8333, 0.2108], ["Si", 0.5, 1.0, 0.2108], ["Si", 0.6667, 0.3333, 0.2108], ["Si", 0.8333, 0.6667, 0.2108], ["Si", 0.8333, 0.1667, 0.2108], ["C", 0.1667, 0.6667, 0.224], ["C", 0.3333, 0.0, 0.224], ["C", 0.1667, 0.1667, 0.224], ["C", 0.3333, 0.5, 0.224], ["C", 0.5, 0.8333, 0.224], ["C", 0.5, 0.3333, 0.224], ["C", 0.6667, 0.6667, 0.224], ["C", 0.8333, 0.0, 0.224], ["C", 0.6667, 0.1667, 0.224], ["C", 0.8333, 0.5, 0.224], ["C", 0.0, 0.8333, 0.224], ["C", 0.0, 0.3333, 0.224], ["H", 0.1667, 0.6667, 0.2464], ["H", 0.3333, 0.0, 0.2464], ["H", 0.1667, 0.1667, 0.2464], ["H", 0.3333, 0.5, 0.2464], ["H", 0.5, 0.8333, 0.2464], ["H", 0.5, 0.3333, 0.2464], ["H", 0.6667, 0.6667, 0.2464], ["H", 0.8333, 0.0, 0.2464], ["H", 0.6667, 0.1667, 0.2464], ["H", 0.8333, 0.5, 0.2464], ["H", 0.0, 0.8333, 0.2464], ["H", 0.0, 0.3333, 0.2464], ["O", 0.026, 0.2556, 0.649], ["O", 0.8349, 0.3888, 0.7778], ["Hf", 0.1285, 0.0212, 0.7595], ["P", 0.8715, 0.2164, 0.641], ["O", 0.155, 0.7392, 0.7046], ["Hf", 0.9714, 0.8297, 0.9428], ["O", 0.1485, 0.352, 0.9648], ["O", 0.2193, 0.9582, 0.8578], ["O", 0.1606, 0.8529, 0.75], ["O", 0.9114, 0.8811, 0.7473], ["O", 0.8224, 0.7389, 0.704], ["P", 0.2576, 0.8682, 0.7254], ["O", 0.7431, 0.5544, 0.6644], ["O", 0.0019, 0.0065, 0.6074], ["O", 0.1554, 0.0378, 0.6643], ["O", 0.961, 0.3012, 0.9269], ["O", 0.2064, 0.3337, 0.6058], ["O", 0.4781, 0.4556, 0.606], ["O", 0.3771, 0.6807, 0.8228], ["P", 0.3312, 0.5478, 0.7998], ["O", 0.8368, 0.8156, 0.655], ["O", 0.5012, 0.5279, 0.9672], ["O", 0.8104, 0.7273, 0.9173], ["O", 0.2695, 0.8391, 0.8037], ["O", 0.7827, 0.5239, 0.8796], ["Hf", 0.0365, 0.8952, 0.6374], ["O", 0.7169, 0.4866, 0.8284], ["Hf", 0.5327, 0.0246, 0.6557], ["P", 0.2368, 0.6947, 0.8154], ["P", 0.788, 0.8226, 0.7268], ["O", 0.2906, 0.3451, 0.6988], ["O", 0.8922, 0.7383, 0.8456], ["O", 0.8514, 0.6728, 0.6077], ["Hf", 0.2021, 0.4152, 0.6681], ["O", 0.9869, 0.9894, 0.966], ["O", 0.1077, 0.1504, 0.7293], ["O", 0.6291, 0.8802, 0.7703], ["P", 0.1744, 0.7303, 0.6716], ["P", 0.7333, 0.6883, 0.6737], ["O", 0.1065, 0.8983, 0.9061], ["O", 0.0346, 0.7046, 0.6568], ["O", 0.3544, 0.1768, 0.9642], ["P", 0.6072, 0.7302, 0.772], ["O", 0.5015, 0.8214, 0.6493], ["Hf", 0.8404, 0.5071, 0.633], ["Hf", 0.5235, 0.1969, 0.939], ["O", 0.9549, 0.6876, 0.7914], ["O", 0.692, 0.1718, 0.9233], ["P", 0.0844, 0.4261, 0.9442], ["O", 0.8633, 0.2026, 0.6081], ["P", 0.7592, 0.5917, 0.8538], ["O", 0.1586, 0.8594, 0.608], ["O", 0.7505, 0.0757, 0.6515], ["O", 0.3785, 0.5599, 0.6406], ["P", 0.8145, 0.1487, 0.9331], ["P", 0.3382, 0.3245, 0.618], ["Hf", 0.6141, 0.0122, 0.7338], ["O", 0.3375, 0.6986, 0.6062], ["P", 0.4916, 0.2502, 0.7485], ["O", 0.094, 0.9915, 0.7993], ["Hf", 0.07, 0.8243, 0.8207], ["O", 0.3818, 0.0576, 0.9015], ["O", 0.5194, 0.0185, 0.6097], ["O", 0.5862, 0.3927, 0.7645], ["O", 0.8157, 0.178, 0.7504], ["O", 0.3221, 0.313, 0.649], ["O", 0.3395, 0.1724, 0.7619], ["O", 0.6409, 0.8021, 0.9663], ["O", 0.5428, 0.3641, 0.9171], ["O", 0.3331, 0.187, 0.606], ["O", 0.224, 0.4043, 0.7488], ["Hf", 0.6363, 0.5631, 0.9039], ["O", 0.4987, 0.0197, 0.9651], ["O", 0.8488, 0.3401, 0.6509], ["O", 0.0057, 0.4822, 0.9651], ["O", 0.5864, 0.6603, 0.6788], ["O", 0.7443, 0.9275, 0.7163], ["O", 0.6291, 0.6108, 0.8622], ["O", 0.2908, 0.0082, 0.7109], ["O", 0.1383, 0.8267, 0.9646], ["O", 0.4839, 0.2833, 0.7178], ["O", 0.1942, 0.5679, 0.792], ["O", 0.1903, 0.5351, 0.9256], ["O", 0.9988, 0.5137, 0.6073], ["O", 0.8267, 0.0287, 0.9215], ["P", 0.4553, 0.7085, 0.6278], ["P", 0.171, 0.3143, 0.7235], ["O", 0.5928, 0.7538, 0.6077], ["O", 0.6846, 0.685, 0.7925], ["O", 0.8371, 0.6695, 0.968], ["O", 0.1221, 0.6545, 0.8373], ["O", 0.8196, 0.1549, 0.9665], ["P", 0.887, 0.2787, 0.7752], ["Hf", 0.7584, 0.5291, 0.7888], ["Hf", 0.3413, 0.1779, 0.6843], ["O", 0.6655, 0.3343, 0.9667], ["O", 0.6472, 0.6928, 0.7421], ["O", 0.4813, 0.1786, 0.6592], ["O", 0.685, 0.3655, 0.6071], ["O", 0.4391, 0.6212, 0.7746], ["P", 0.2377, 0.9717, 0.8886], ["O", 0.5538, 0.1481, 0.7516], ["O", 0.076, 0.3495, 0.7038], ["O", 0.3873, 0.8545, 0.7334], ["P", 0.5051, 0.6651, 0.9538], ["O", 0.3724, 0.6717, 0.966], ["O", 0.1828, 0.5934, 0.6681], ["O", 0.5118, 0.6517, 0.9231], ["O", 0.3018, 0.8706, 0.6624], ["O", 0.5843, 0.0459, 0.6961], ["O", 0.3126, 0.4126, 0.8102]]}, "structure_after_r2scan": {"lattice_angstrom": [[9.228, 5.328, 0.0], [-9.228, 5.328, 0.0], [0.0, 0.0, 47.784]], "sites_fractional": [["Si", 0.0019, 0.5036, 0.5742], ["Si", 0.1662, 0.8381, 0.5751], ["Si", 0.9983, 0.9989, 0.5742], ["Si", 0.1713, 0.3333, 0.5717], ["Si", 0.3323, 0.6729, 0.5723], ["Si", 0.3338, 0.1646, 0.5712], ["Si", 0.5004, 0.4941, 0.5718], ["Si", 0.6524, 0.819, 0.5752], ["Si", 0.5057, 0.0049, 0.5765], ["Si", 0.6714, 0.3381, 0.5738], ["Si", 0.8394, 0.6681, 0.5741], ["Si", 0.8366, 0.1705, 0.5745], ["C", 0.1659, 0.6698, 0.5605], ["C", 0.3362, 0.9997, 0.5611], ["C", 0.1653, 0.1645, 0.5593], ["C", 0.336, 0.5038, 0.5602], ["C", 0.5, 0.8359, 0.5603], ["C", 0.501, 0.3304, 0.559], ["C", 0.6675, 0.6628, 0.5611], ["C", 0.8258, 0.9949, 0.5629], ["C", 0.6701, 0.1693, 0.5613], ["C", 0.8357, 0.5015, 0.5595], ["C", 0.9996, 0.8349, 0.5598], ["C", 0.004, 0.3347, 0.5608], ["Si", 0.1664, 0.6678, 0.5212], ["Si", 0.3344, 0.9998, 0.5214], ["Si", 0.166, 0.1657, 0.5204], ["Si", 0.3341, 0.5013, 0.5207], ["Si", 0.5008, 0.835, 0.5211], ["Si", 0.501, 0.3329, 0.5203], ["Si", 0.6675, 0.6663, 0.5212], ["Si", 0.8311, 0.9985, 0.522], ["Si", 0.6674, 0.1672, 0.5216], ["Si", 0.8342, 0.5007, 0.5209], ["Si", 0.0004, 0.8336, 0.521], ["Si", 0.0008, 0.334, 0.5211], ["C", 0.1667, 0.5, 0.5077], ["C", 0.3333, 0.8333, 0.5077], ["C", 0.1667, 1.0, 0.5077], ["C", 0.3333, 0.3333, 0.5077], ["C", 0.5, 0.6667, 0.5077], ["C", 0.5, 0.1667, 0.5077], ["C", 0.6667, 0.5, 0.5077], ["C", 0.8333, 0.8333, 0.5077], ["C", 0.6667, 1.0, 0.5077], ["C", 0.8333, 0.3333, 0.5077], ["C", 0.0, 0.6667, 0.5077], ["C", 0.0, 0.1667, 0.5077], ["Si", 0.1667, 0.5, 0.4681], ["Si", 0.3333, 0.8333, 0.4681], ["Si", 0.1667, 1.0, 0.4681], ["Si", 0.3333, 0.3333, 0.4681], ["Si", 0.5, 0.6667, 0.4681], ["Si", 0.5, 0.1667, 0.4681], ["Si", 0.6667, 0.5, 0.4681], ["Si", 0.8333, 0.8333, 0.4681], ["Si", 0.6667, 1.0, 0.4681], ["Si", 0.8333, 0.3333, 0.4681], ["Si", 0.0, 0.6667, 0.4681], ["Si", 0.0, 0.1667, 0.4681], ["C", 0.1667, 0.6667, 0.4549], ["C", 0.3333, 0.0, 0.4549], ["C", 0.1667, 0.1667, 0.4549], ["C", 0.3333, 0.5, 0.4549], ["C", 0.5, 0.8333, 0.4549], ["C", 0.5, 0.3333, 0.4549], ["C", 0.6667, 0.6667, 0.4549], ["C", 0.8333, 0.0, 0.4549], ["C", 0.6667, 0.1667, 0.4549], ["C", 0.8333, 0.5, 0.4549], ["C", 0.0, 0.8333, 0.4549], ["C", 0.0, 0.3333, 0.4549], ["Si", 0.1667, 0.6667, 0.4154], ["Si", 0.3333, 0.0, 0.4154], ["Si", 0.1667, 0.1667, 0.4154], ["Si", 0.3333, 0.5, 0.4154], ["Si", 0.5, 0.8333, 0.4154], ["Si", 0.5, 0.3333, 0.4154], ["Si", 0.6667, 0.6667, 0.4154], ["Si", 0.8333, 0.0, 0.4154], ["Si", 0.6667, 0.1667, 0.4154], ["Si", 0.8333, 0.5, 0.4154], ["Si", 0.0, 0.8333, 0.4154], ["Si", 0.0, 0.3333, 0.4154], ["C", 1.0, 0.5, 0.4024], ["C", 0.1667, 0.8333, 0.4024], ["C", 0.0, 0.0, 0.4024], ["C", 0.1667, 0.3333, 0.4024], ["C", 0.3333, 0.6667, 0.4024], ["C", 0.3333, 0.1667, 0.4024], ["C", 0.5, 0.5, 0.4024], ["C", 0.6667, 0.8333, 0.4024], ["C", 0.5, 1.0, 0.4024], ["C", 0.6667, 0.3333, 0.4024], ["C", 0.8333, 0.6667, 0.4024], ["C", 0.8333, 0.1667, 0.4024], ["Si", 1.0, 0.5, 0.3627], ["Si", 0.1667, 0.8333, 0.3627], ["Si", 0.0, 0.0, 0.3627], ["Si", 0.1667, 0.3333, 0.3627], ["Si", 0.3333, 0.6667, 0.3627], ["Si", 0.3333, 0.1667, 0.3627], ["Si", 0.5, 0.5, 0.3627], ["Si", 0.6667, 0.8333, 0.3627], ["Si", 0.5, 1.0, 0.3627], ["Si", 0.6667, 0.3333, 0.3627], ["Si", 0.8333, 0.6667, 0.3627], ["Si", 0.8333, 0.1667, 0.3627], ["C", 0.1667, 0.6667, 0.3495], ["C", 0.3333, 0.0, 0.3495], ["C", 0.1667, 0.1667, 0.3495], ["C", 0.3333, 0.5, 0.3495], ["C", 0.5, 0.8333, 0.3495], ["C", 0.5, 0.3333, 0.3495], ["C", 0.6667, 0.6667, 0.3495], ["C", 0.8333, 0.0, 0.3495], ["C", 0.6667, 0.1667, 0.3495], ["C", 0.8333, 0.5, 0.3495], ["C", 0.0, 0.8333, 0.3495], ["C", 0.0, 0.3333, 0.3495], ["H", 0.1667, 0.6667, 0.3271], ["H", 0.3333, 0.0, 0.3271], ["H", 0.1667, 0.1667, 0.3271], ["H", 0.3333, 0.5, 0.3271], ["H", 0.5, 0.8333, 0.3271], ["H", 0.5, 0.3333, 0.3271], ["H", 0.6667, 0.6667, 0.3271], ["H", 0.8333, 0.0, 0.3271], ["H", 0.6667, 0.1667, 0.3271], ["H", 0.8333, 0.5, 0.3271], ["H", 0.0, 0.8333, 0.3271], ["H", 0.0, 0.3333, 0.3271], ["Si", 0.9995, 0.4965, 0.9993], ["Si", 0.1626, 0.8334, 0.9978], ["Si", 0.9986, 0.9987, 0.9994], ["Si", 0.1626, 0.3349, 0.9992], ["Si", 0.3383, 0.6691, 0.0004], ["Si", 0.3362, 0.1675, 0.9974], ["Si", 0.5004, 0.5007, 0.0017], ["Si", 0.6648, 0.8306, 0.001], ["Si", 0.4986, 0.0037, 0.9983], ["Si", 0.6677, 0.3341, 0.9998], ["Si", 0.835, 0.6668, 0.0011], ["Si", 0.8275, 0.1631, 0.0002], ["C", 0.1674, 0.6657, 0.0113], ["C", 0.3283, 0.9979, 0.0126], ["C", 0.1665, 0.1683, 0.0113], ["C", 0.3307, 0.4985, 0.0134], ["C", 0.5, 0.8359, 0.0133], ["C", 0.4991, 0.3336, 0.013], ["C", 0.6661, 0.6657, 0.0144], ["C", 0.8307, 0.9977, 0.0129], ["C", 0.6643, 0.1656, 0.0137], ["C", 0.8353, 0.4988, 0.0131], ["C", 0.9993, 0.8341, 0.0142], ["C", 0.996, 0.3296, 0.0133], ["Si", 0.1672, 0.6672, 0.0518], ["Si", 0.3327, 0.9999, 0.0519], ["Si", 0.1675, 0.1673, 0.0517], ["Si", 0.3326, 0.4996, 0.0527], ["Si", 0.5003, 0.8348, 0.0526], ["Si", 0.4999, 0.3333, 0.0523], ["Si", 0.6672, 0.6669, 0.0531], ["Si", 0.8329, 0.9995, 0.0525], ["Si", 0.6663, 0.1667, 0.0525], ["Si", 0.8342, 0.4998, 0.0524], ["Si", 0.0009, 0.8342, 0.0527], ["Si", 0.9993, 0.3329, 0.0525], ["C", 0.1667, 0.5, 0.0658], ["C", 0.3333, 0.8333, 0.0658], ["C", 0.1667, 1.0, 0.0658], ["C", 0.3333, 0.3333, 0.0658], ["C", 0.5, 0.6667, 0.0658], ["C", 0.5, 0.1667, 0.0658], ["C", 0.6667, 0.5, 0.0658], ["C", 0.8333, 0.8333, 0.0658], ["C", 0.6667, 1.0, 0.0658], ["C", 0.8333, 0.3333, 0.0658], ["C", 0.0, 0.6667, 0.0658], ["C", 0.0, 0.1667, 0.0658], ["Si", 0.1667, 0.5, 0.1054], ["Si", 0.3333, 0.8333, 0.1054], ["Si", 0.1667, 1.0, 0.1054], ["Si", 0.3333, 0.3333, 0.1054], ["Si", 0.5, 0.6667, 0.1054], ["Si", 0.5, 0.1667, 0.1054], ["Si", 0.6667, 0.5, 0.1054], ["Si", 0.8333, 0.8333, 0.1054], ["Si", 0.6667, 1.0, 0.1054], ["Si", 0.8333, 0.3333, 0.1054], ["Si", 0.0, 0.6667, 0.1054], ["Si", 0.0, 0.1667, 0.1054], ["C", 0.1667, 0.6667, 0.1186], ["C", 0.3333, 0.0, 0.1186], ["C", 0.1667, 0.1667, 0.1186], ["C", 0.3333, 0.5, 0.1186], ["C", 0.5, 0.8333, 0.1186], ["C", 0.5, 0.3333, 0.1186], ["C", 0.6667, 0.6667, 0.1186], ["C", 0.8333, 0.0, 0.1186], ["C", 0.6667, 0.1667, 0.1186], ["C", 0.8333, 0.5, 0.1186], ["C", 0.0, 0.8333, 0.1186], ["C", 0.0, 0.3333, 0.1186], ["Si", 0.1667, 0.6667, 0.1581], ["Si", 0.3333, 0.0, 0.1581], ["Si", 0.1667, 0.1667, 0.1581], ["Si", 0.3333, 0.5, 0.1581], ["Si", 0.5, 0.8333, 0.1581], ["Si", 0.5, 0.3333, 0.1581], ["Si", 0.6667, 0.6667, 0.1581], ["Si", 0.8333, 0.0, 0.1581], ["Si", 0.6667, 0.1667, 0.1581], ["Si", 0.8333, 0.5, 0.1581], ["Si", 0.0, 0.8333, 0.1581], ["Si", 0.0, 0.3333, 0.1581], ["C", 1.0, 0.5, 0.1711], ["C", 0.1667, 0.8333, 0.1711], ["C", 0.0, 0.0, 0.1711], ["C", 0.1667, 0.3333, 0.1711], ["C", 0.3333, 0.6667, 0.1711], ["C", 0.3333, 0.1667, 0.1711], ["C", 0.5, 0.5, 0.1711], ["C", 0.6667, 0.8333, 0.1711], ["C", 0.5, 1.0, 0.1711], ["C", 0.6667, 0.3333, 0.1711], ["C", 0.8333, 0.6667, 0.1711], ["C", 0.8333, 0.1667, 0.1711], ["Si", 1.0, 0.5, 0.2108], ["Si", 0.1667, 0.8333, 0.2108], ["Si", 0.0, 0.0, 0.2108], ["Si", 0.1667, 0.3333, 0.2108], ["Si", 0.3333, 0.6667, 0.2108], ["Si", 0.3333, 0.1667, 0.2108], ["Si", 0.5, 0.5, 0.2108], ["Si", 0.6667, 0.8333, 0.2108], ["Si", 0.5, 1.0, 0.2108], ["Si", 0.6667, 0.3333, 0.2108], ["Si", 0.8333, 0.6667, 0.2108], ["Si", 0.8333, 0.1667, 0.2108], ["C", 0.1667, 0.6667, 0.224], ["C", 0.3333, 0.0, 0.224], ["C", 0.1667, 0.1667, 0.224], ["C", 0.3333, 0.5, 0.224], ["C", 0.5, 0.8333, 0.224], ["C", 0.5, 0.3333, 0.224], ["C", 0.6667, 0.6667, 0.224], ["C", 0.8333, 0.0, 0.224], ["C", 0.6667, 0.1667, 0.224], ["C", 0.8333, 0.5, 0.224], ["C", 0.0, 0.8333, 0.224], ["C", 0.0, 0.3333, 0.224], ["H", 0.1667, 0.6667, 0.2464], ["H", 0.3333, 0.0, 0.2464], ["H", 0.1667, 0.1667, 0.2464], ["H", 0.3333, 0.5, 0.2464], ["H", 0.5, 0.8333, 0.2464], ["H", 0.5, 0.3333, 0.2464], ["H", 0.6667, 0.6667, 0.2464], ["H", 0.8333, 0.0, 0.2464], ["H", 0.6667, 0.1667, 0.2464], ["H", 0.8333, 0.5, 0.2464], ["H", 0.0, 0.8333, 0.2464], ["H", 0.0, 0.3333, 0.2464], ["O", 0.0244, 0.2506, 0.649], ["O", 0.8219, 0.3661, 0.7808], ["Hf", 0.1215, 0.0078, 0.7593], ["P", 0.8693, 0.2098, 0.6409], ["O", 0.1467, 0.7272, 0.7042], ["Hf", 0.9721, 0.8298, 0.9423], ["O", 0.1491, 0.351, 0.9648], ["O", 0.2187, 0.9322, 0.8583], ["O", 0.1561, 0.841, 0.75], ["O", 0.904, 0.8667, 0.7479], ["O", 0.8198, 0.729, 0.7041], ["P", 0.2504, 0.856, 0.7249], ["O", 0.74, 0.5435, 0.6648], ["O", 0.9995, 0.0017, 0.6077], ["O", 0.1511, 0.0269, 0.6638], ["O", 0.9612, 0.2952, 0.9271], ["O", 0.2055, 0.3305, 0.606], ["O", 0.4771, 0.4527, 0.6063], ["O", 0.3621, 0.6452, 0.8221], ["P", 0.3194, 0.5196, 0.7977], ["O", 0.8317, 0.805, 0.6552], ["O", 0.5013, 0.5271, 0.9672], ["O", 0.8106, 0.7213, 0.9171], ["O", 0.2613, 0.8094, 0.8033], ["O", 0.776, 0.5108, 0.8799], ["Hf", 0.0317, 0.8859, 0.6368], ["O", 0.7085, 0.4725, 0.8288], ["Hf", 0.5315, 0.0161, 0.6553], ["P", 0.2244, 0.6632, 0.8149], ["P", 0.7824, 0.8095, 0.727], ["O", 0.2785, 0.3251, 0.6989], ["O", 0.8937, 0.7225, 0.8456], ["O", 0.8519, 0.6692, 0.608], ["Hf", 0.2009, 0.4074, 0.6679], ["O", 0.987, 0.9882, 0.9659], ["O", 0.089, 0.1379, 0.7303], ["O", 0.6194, 0.8622, 0.7702], ["P", 0.1696, 0.7198, 0.6712], ["P", 0.731, 0.6774, 0.6739], ["O", 0.1128, 0.9107, 0.9068], ["O", 0.0305, 0.6951, 0.6563], ["O", 0.3536, 0.1727, 0.9641], ["P", 0.598, 0.7126, 0.7715], ["O", 0.5013, 0.8129, 0.6501], ["Hf", 0.838, 0.4996, 0.6327], ["Hf", 0.5219, 0.1946, 0.9385], ["O", 0.945, 0.6677, 0.7909], ["O", 0.6921, 0.1704, 0.9235], ["P", 0.0838, 0.423, 0.9441], ["O", 0.8614, 0.1973, 0.6082], ["P", 0.7569, 0.5803, 0.8537], ["O", 0.1584, 0.8549, 0.6081], ["O", 0.7507, 0.0678, 0.6515], ["O", 0.3768, 0.5536, 0.6407], ["P", 0.8132, 0.145, 0.9333], ["P", 0.3373, 0.3212, 0.618], ["Hf", 0.6059, 0.9981, 0.7334], ["O", 0.3363, 0.6937, 0.6066], ["P", 0.4852, 0.2367, 0.7476], ["O", 0.092, 0.9734, 0.7989], ["Hf", 0.0669, 0.8036, 0.8195], ["O", 0.3853, 0.0531, 0.9013], ["O", 0.5191, 0.0115, 0.6098], ["O", 0.58, 0.3787, 0.7636], ["O", 0.8058, 0.1622, 0.7513], ["O", 0.3219, 0.3075, 0.6491], ["O", 0.3313, 0.1624, 0.7603], ["O", 0.6406, 0.8009, 0.9663], ["O", 0.5396, 0.3624, 0.9178], ["O", 0.3321, 0.1839, 0.606], ["O", 0.2182, 0.3922, 0.7483], ["Hf", 0.635, 0.56, 0.9035], ["O", 0.4946, 0.0147, 0.9652], ["O", 0.8441, 0.3315, 0.6509], ["O", 0.0047, 0.4783, 0.9649], ["O", 0.5829, 0.6472, 0.6794], ["O", 0.7373, 0.9134, 0.7165], ["O", 0.6318, 0.6081, 0.8619], ["O", 0.282, 0.9962, 0.7106], ["O", 0.1371, 0.8248, 0.9646], ["O", 0.4825, 0.2705, 0.7167], ["O", 0.1812, 0.5387, 0.7909], ["O", 0.1875, 0.5318, 0.9253], ["O", 0.9976, 0.5083, 0.6075], ["O", 0.8223, 0.0228, 0.9218], ["P", 0.4539, 0.7024, 0.6278], ["P", 0.1604, 0.2998, 0.7232], ["O", 0.5913, 0.7493, 0.6079], ["O", 0.6727, 0.6664, 0.7925], ["O", 0.8382, 0.6704, 0.9679], ["O", 0.1095, 0.6242, 0.8365], ["O", 0.8173, 0.1508, 0.9665], ["P", 0.8739, 0.2573, 0.7768], ["Hf", 0.7476, 0.5112, 0.789], ["Hf", 0.3378, 0.166, 0.6835], ["O", 0.6641, 0.3302, 0.9666], ["O", 0.642, 0.6775, 0.7418], ["O", 0.4766, 0.167, 0.6582], ["O", 0.6817, 0.3601, 0.6072], ["O", 0.4299, 0.6034, 0.7733], ["P", 0.2411, 0.9649, 0.8884], ["O", 0.5433, 0.1318, 0.7516], ["O", 0.0723, 0.3449, 0.7039], ["O", 0.3804, 0.8411, 0.7321], ["P", 0.5054, 0.6638, 0.9537], ["O", 0.3727, 0.6703, 0.9659], ["O", 0.1771, 0.5821, 0.6678], ["O", 0.5126, 0.6511, 0.923], ["O", 0.2991, 0.8596, 0.6626], ["O", 0.5818, 0.0379, 0.6959], ["O", 0.3052, 0.3842, 0.8069]]}, "definitions": "The barrier for holes is the channel's valence edge less the insulator's, and that for electrons is the insulator's conduction edge less the channel's. By our own rule, the glass's valence edge passes over one filled level for every 20 anions, which in oxides usually puts it 0.2 to 0.7 eV under the highest, and with nitrogen can put it further. Its conduction edge passes over up to as many empty levels that are spread over fewer than ten atoms.", "run_times": ["r²SCAN and HSE06 on the channel's crystal (8 atoms): 8 s on 16 vCPUs (Intel Xeon).", "melt, quench and vibrations of the glass with PET-MAD, 6 runs (99 atoms): 1,644 to 2,021 s each on 4 vCPUs (AMD EPYC).", "r²SCAN relaxation of the glass in the DFT code, 6 runs (99 atoms): 142 to 767 s each on 16 vCPUs (AMD EPYC, Intel Xeon).", "levels of the glass in the DFT code, once with HSE06 and twice with dielectric-dependent PBE0, 6 runs (99 atoms): 315 to 812 s each on 16 vCPUs (AMD EPYC, Intel Xeon).", "melt and quench of the insulator on the channel with PET-MAD, 10 runs (279 atoms): 966 to 2,751 s each on 16 vCPUs (AMD EPYC, Intel Xeon).", "r²SCAN relaxation of the stack in the DFT code, 10 runs (375 atoms): 264 to 653 s each on 16 vCPUs (AMD EPYC, Intel Xeon)."]}